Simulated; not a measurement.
{"formula": "Te", "space_group": "P3_121", "property": "the band gap in LAK, TASK, mTASK or HLE17, semilocal stand-ins for a hybrid", "method": {"name": "a meta-GGA made for gaps, starting from the crystal as relaxed in r²SCAN+rVV10", "program": "VASP 6.6.1", "settings": {"functional": "TASK"}, "run_in": "TASK", "in_general": "Each meta-GGA is self-consistent on the ground state's structure and magnetic order, without spin–orbit coupling. In our tests against measured gaps, mean errors for s–p semiconductors and wide-gap insulators were: TASK +0.1 and −0.5 eV, mTASK +0.4 and +0.5, LAK −0.2 and −2.4, HLE17 −0.3 and −1.7, and r²SCAN −0.6 and −2.5. All were low for oxides with empty d shells, and TASK averaged −0.7 in oxides and fluorides. VASP gives the levels, and our own scripts find the band edges. Any check in GPAW calls Libxc through a wrapper of our own for LAK and HLE17, and makes some of its PAW files afresh."}, "structure": {"cell": {"a": 4.466, "c": 5.949}, "sites": [["Te", "3a", 0.2649, 0, "1/3"]], "relaxed_in": "r²SCAN+rVV10", "starting_structure": "a measured one from the Crystallography Open Database"}, "values": {"band_gap_in_TASK_in_eV": 0.53, "excess_of_the_least_direct_gap_over_the_band_gap_in_TASK_in_eV": 0.02}, "notes_on_the_results": {"notes": ["Band gap in TASK, by VASP, on the structure that r²SCAN+rVV10 gave: 0.53 eV, indirect, from a point near k = (0.33, 0.33, 0.47) to H. At their nearest, the two edges' k-points lie 0.03 Å⁻¹ apart. The least direct gap is 0.55 eV, at a point near k = (0.33, 0.33, 0.49). Here k is in the reciprocal axes of the conventional cell.", "Band gap in r²SCAN+rVV10 itself, by our DFT code in the ground state: 0.31 eV, indirect, from a point near k = (0.33, 0.33, 0.47) to H."]}, "run_times": {"this_calculation": ["VASP, TASK ground state and band-edge search (3 atoms, 240 k-points): 53 s on 16 vCPUs (AMD EPYC)."]}}